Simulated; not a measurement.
{"formula": "TaV2AuN", "space_group": "P4/mmm", "property": "optical response and colour of a metal", "method": {"name": "r²SCAN", "program": "dft", "known_error": "In our tests on 21 metals, its reflectance near 633 nm missed the measured one by 4 percentage points in the median, but by 19 to 28 in copper, TiN and AuAl₂, and in an earlier test by 38 in VN."}, "notes": ["The spectrum is that of independent particles, without local fields or spin–orbit coupling. The free electrons' damping isn't calculated, but taken as 0.1 eV. The transitions between bands are smeared by 0.1 eV, and their lifetimes, which would smooth peaks and dips, are left out.", "A reflectance is a flat surface's at normal incidence, and the colour is that of its mirror reflection in daylight. They and ε are means over polarisations. The film is free-standing and has that mean ε, and the sunlight is AM1.5G. The sphere is far smaller than the wavelength, and a value for a range is a mean over photon energy.", "The lowest plasmon is taken as the first energy at which ε₁ rises through zero with an ε₂ under 2, or under 5 if that zero is sharp. The strongest peak of energy loss can lie far higher. Over 8 eV ε₁ often grazes zero, so the plasmon can be many eV wide, and another zero could have counted. Its energy hasn't been tested against measurement.", "The remaining notes are on the crystal's structure and ground state.", "r²SCAN can give a metal moments that are too large, or that the real one lacks, and can choose the wrong order."], "caution": "Some of these results are doubtful; see the notes after them.", "values": {"unscreened_plasma_energy_of_free_electrons_eV": 3.19, "polarisation_of_plasmon_and_onset": "across c", "lowest_plasmon_eV": 13.7, "interband_onset_eV": null, "reflectance_percent": {"450 nm": 54, "550 nm": 52, "633 nm": 53, "650 nm": 53}, "permittivity_at_633_nm": {"ε1": 7.5, "ε2": 24}, "interband_ε2": {"0.5 eV": 23, "0.75 eV": 24, "1 eV": 24, "1.25 eV": 24, "1.5 eV": 26, "2 eV": 23, "3 eV": 15, "5 eV": 7.2}, "colour_CIELAB": {"L*": 77, "a*": 0, "b*": -1, "C*": 1}, "sunlight_absorbed_by_an_opaque_piece_percent": 47, "daylight_through_a_10_nm_film_percent": 19, "width_of_hyperbolic_range_eV": null, "absorption_of_a_small_sphere_in_water_um2_per_um3": {"400 to 700 nm": 12, "700 to 1350 nm": 4.1}, "mean_interband_ε2_from_800_to_2500_nm": 25}, "structure": {"cell": {"a": 4.038, "c": 4.197}, "sites": [["Ta", "1a", 0, 0, 0], ["V", "2e", 0, 0.5, 0.5], ["Au", "1c", 0.5, 0.5, 0], ["N", "1b", 0, 0, 0.5]], "relaxed_in": "r²SCAN", "starting_structure": "a calculated one from the Alexandria database"}, "ground_state": {"method": "r²SCAN", "program": "dft", "energy_above_hull_meV_per_atom": 20, "magnetic_order": "antiferromagnetic"}, "notes_on_the_results": {"notes": ["The free electrons' plasma energy is 3.19 eV (3.4 across c and 2.8 along c). The plasmon is given for light polarised across c, where the crystal conducts best. That polarisation's ε₁ first rises through zero at 0.66 eV, but with an ε₂ of 28 that is too damped to count as a plasmon. The lowest zero that is sharp, or has little loss, is the plasmon at 13.70 eV.", "Up to 8 eV, the mean ε₂ of the transitions between bands has a local peak of 12 at 6.5 eV. For light polarised across c, the ε₂ of the transitions between bands is already over 1 at 0.3 eV, the lowest energy that is looked at, so no onset is given. A clear window, in which it stays under 1 just above the plasmon, is looked for only where the plasmon lies under 5 eV.", "At 633 nm, depending on the polarisation, the reflectance runs from 50 to 55%, a contrast of 5 points.", "The absorption of a small sphere of it in water has no strong, clear peak between 0.5 and 5 eV, but rises to 61 μm² per μm³ by 5 eV. The sphere's plasmon needs ε₁ near −3.5 and a small ε₂.", "From 3.05 eV to 3.54 eV, ε₁ is negative for one polarisation and positive for another, and that is the widest of several such stretches. But to count as hyperbolic it has to be larger in size than ε₂ in both, and no such range is 0.05 eV wide. Within that stretch it comes nearest at 3.16 eV, where ε is −1.5 + 15i across c and 1.9 + 10i along c.", "r²SCAN puts the filled d bands of Au too high, so any transitions from them begin too low, in a true metal by some tenths of an eV. These are the figures of the magnetic order that is given, and can change much with that order. The plasma energy and colour can be far off if the moments are false. Its magnetic order, with its orbitals, has less symmetry than the structure, and so adds to any difference between polarisations. Domains, or warmth, would average that part out.", "The order of its spins splits polarisations that the structure makes alike, so its contrast between polarisations and any hyperbolic range may owe something to that order, and aren't given as values.", "The remaining notes are on the crystal's structure and ground state.", "In its magnetic order, a distortion strains the crystal by up to 0.7%, which is averaged out in the structure that is given."]}, "run_times": {"this_property": ["r²SCAN single point with independent-particle optics (10 atoms, 648 k-points, 324-point k-mesh for the optics, 137 bands, k·p interpolation between the k-points, spin-polarised): 41 s on 16 vCPUs (AMD EPYC)."]}}